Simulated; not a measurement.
{"formula": "SrAgIrF6", "space_group": "P-31c", "property": "vacancy", "of": {"defect": "Ag vacancy", "charge": 0}, "method": {"name": "r²SCAN supercell, relaxed in a fixed cell", "program": "dft", "known_error": "In 25 pure metals the vacancy's energy was 0.3 eV from the measured one on average and up to 1.1 eV off, and five vacancies other than O's in compounds with a gap were 0.2 to 1.1 eV too low; no alloy or metallic compound was checked, and of magnetic compounds only two oxides, whose O vacancies were 0.3 and 0.9 eV too high."}, "notes": ["Only the neutral defect was calculated, though in a crystal with a gap a charged one may cost less.", "The values leave out spin–orbit coupling.", "The remaining notes are on the crystal's structure and ground state.", "r²SCAN puts Cu's and Ag's filled d levels too high, so such a compound's gap is typically 1 to 2 eV too narrow, and can close.", "With spin–orbit coupling a gap in r²SCAN is usually too narrow, so it needn't be nearer the real one than the gap without."], "caution": "The crystal's structure or ground state is in some doubt; see the notes after the results.", "values": {"formation_energy_with_its_atom_put_in_its_element_eV": null, "element_as": null, "change_of_net_moment_muB": null}, "structure": {"cell": {"a": 6.322, "c": 7.324}, "sites": [["Ag", "2b", 0, 0, 0], ["Sr", "2c", "1/3", "2/3", 0.25], ["Ir", "2d", "2/3", "1/3", 0.25], ["F", "12i", 0.0542, 0.3839, 0.6206]], "relaxed_in": "r²SCAN", "starting_structure": "a calculated one from the Alexandria database"}, "ground_state": {"method": "r²SCAN", "program": "dft", "energy_above_hull_meV_per_atom": 76, "magnetic_order": "none"}, "notes_on_the_results": {"notes": ["Its energy isn't settled. Of the 69 atoms over 5.1 Å away, it moves 34 by more than the 0.5 Å that is allowed. The largest such move is F's 0.72 Å, so the supercell may be too small for it, or the crystal unstable. The crystal itself has a lower form, into which the defect lets it relax. With the atom put back, the supercell of 108 atoms relaxes to 14 meV per atom under the crystal, or 1.51 eV in all. There F has moved furthest, by 0.71 Å, and to within 0.1 Å the space group is P-3. In a supercell of 108 atoms that repeats every 10.9 Å, the calculation gave −0.24 eV for the vacancy, against fcc Ag (space group Fm-3m). That is after 0.09 eV was taken off, by an estimate, for electrons or holes that crowd the bands. The vacancy is set against the supercell relaxed without it, which lies 1.51 eV under the undistorted crystal. A lone vacancy's energy in this crystal may be very different, so nothing here counts as a value. A learned potential (PET-OMat) finds the crystal itself ready to distort, as DFT does, so DFT started from the undistorted crystal. Other minima weren't looked for, and one may be lower.", "The remaining notes are on the crystal's structure and ground state.", "The crystal's relaxation moved far from the starting structure."]}, "run_times": {"this_property": ["The learned potential PET-OMat, relaxations of a supercell with a vacancy (107 atoms, 1 defect position): 3.2 min on 16 vCPUs (AMD EPYC).", "r²SCAN relaxation in a fixed cell, 3 runs (9 k-points): from 31 s (108 atoms, 8 steps) to 1.8 min (107 atoms, 10 steps) on 16 vCPUs, summing to 3.0 min.", "r²SCAN single point, 4 runs: from 23 s (107 atoms, 18 k-points) to 61 s (107 atoms, 9 k-points, spin-polarised) on 16 vCPUs, summing to 2.3 min.", "r²SCAN single point, 2 runs (18 atoms): 19 s (108 k-points) and 35 s (54 k-points) on 4 vCPUs (Intel Xeon).", "Together these used 2.3 vCPU-hours.", "Its runs, timed or not, include those on the perfect crystal, but not any shared ones behind its element's energy."]}}